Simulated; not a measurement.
{"formula": "Mg6PdIn5", "space_group": "Cmmm", "property": "orbital make-up of the electronic states", "method": {"name": "r²SCAN, with Löwdin's projections of the states", "program": "our DFT code", "known_error": "In our tests on 61 crystals, our DFT code and VASP agreed within 0.05 eV on a centre and 1 point on a share nine times in ten, but another choice of orbitals often changes a share by 10 to 60% of itself, and typically moves a centre by 0.1 eV, or by 0.3 for an early metal's d and 0.7 for a metal's p."}, "notes": ["Our DFT code projects the states on free atoms' orbitals, made orthogonal by Löwdin's method, and our own script averages over energy, so counts and shares are approximate.", "A shell's centre is the mean energy of the middle 80% of its filled states, over all its element's atoms, and its marks are the means around their 10% and 90% points. Its count includes its share of the bonds, so a formally empty shell has one too.", "Energies are from the Fermi level, and states are counted down to −12 eV, or −17 for In 5s and In 5p. A shell may have gaps between its marks, so its centre is a mean and needn't be a level. Weight in a distant band can pull a mark far out, and the centre too.", "Densities of states are of both spins, and are converged to about 5%, except beside narrow peaks and in dips. Those at the Fermi level are averaged over about 0.1 eV, so beside a steep edge they take in its tail.", "The rest of the states lies in shells that aren't named, such as most elements' outer s, or in no orbital, as between the atoms. Most metals' empty p shells aren't projected on, so their neighbours' counts and shares take in part of that weight.", "These states are calculated without spin–orbit coupling, which would split In 5p."], "values": {"filled_shells": {"Pd 4d": {"electrons_per_atom": 9.5, "centre_eV": -3.06, "lower_mark_eV": -4.0, "upper_mark_eV": -2.0}, "In 5s": {"electrons_per_atom": 1.5, "centre_eV": -5.52, "lower_mark_eV": -8.4, "upper_mark_eV": -1.4}, "In 5p": {"electrons_per_atom": 2.9, "centre_eV": -2.94, "lower_mark_eV": -6.6, "upper_mark_eV": -0.6}}, "states_at_the_fermi_level_per_eV_per_atom": 0.34, "mean_states_per_eV_per_atom_in_ranges_from_the_fermi_level": {"−1.5 to 0 eV": 0.37, "−0.3 to 0 eV": 0.34, "0 to 0.3 eV": 0.33, "0 to 1.5 eV": 0.35}, "shares_at_the_fermi_level_percent": {"In 5p": 55, "In 5s": 13, "Pd 4d": 4, "the rest": 29}, "states_at_the_fermi_level_per_eV_per_atom_of_its_element": {"Pd 4d": 0.16, "In 5s": 0.1, "In 5p": 0.44}}, "structure": {"cell": {"a": 4.461, "b": 13.32, "c": 8.586}, "sites": [["Mg", "4k", 0, 0, 0.2393], ["Mg", "8n", 0, 0.3381, 0.2309], ["Pd", "2b", 0.5, 0, 0], ["In", "2c", 0.5, 0, 0.5], ["In", "4i", 0, 0.1547, 0], ["In", "4j", 0, 0.1693, 0.5]], "relaxed_in": "r²SCAN", "starting_structure": "a calculated one from the Alexandria database"}, "ground_state": {"method": "r²SCAN", "program": "our DFT code", "energy_above_hull_meV_per_atom": 30, "magnetic_order": "none"}, "notes_on_the_results": {"notes": ["Within 1.5 eV of the Fermi level the density of states, per eV and atom and averaged over about 0.1 eV, is highest (0.41) at −1.25 eV. Within 1.5 eV of the Fermi level it is lowest (0.32) at +1.05 eV."]}, "run_times": {"this_property": ["Our DFT code, r²SCAN single point with density of states (12 atoms, 324 k-points, 2,048-point k-mesh for the density of states): 52 s on 16 vCPUs (AMD EPYC)."]}}